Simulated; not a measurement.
{"formula": "Rb2TlCd2Br7", "space_group": "I4/mmm", "property": "effective masses", "method": {"name": "r²SCAN+rVV10 without spin–orbit coupling or phonons, as the bare bands' conductivity masses, averaged over each edge's carriers at 300 K", "program": "The DFT code and BoltzTraP2 26.3.1", "known_error": "We have no test on bands as narrow as its holes', whose masses depend strongly on the functional, and whose real carriers often hop as small polarons, while in our tests the electrons' masses of 12 semiconductors were 8% off HSE06's."}, "notes": ["A carrier's mass is the harmonic mean over directions.", "The distance to the next band is the least at one k-point, among the states within 0.1 eV of the edge.", "Spin–orbit coupling on its heavy atoms can change the masses markedly.", "Coordinates of k are in the reciprocal axes of the conventional cell.", "The remaining notes are on the crystal's structure and ground state.", "Without spin–orbit coupling, the gap in r²SCAN+rVV10 of a halide of Tl or Pb is typically about 10% too narrow."], "caution": "Some of these results are doubtful; see the notes after them.", "values": {"electron_mass_mₑ": 0.4, "electron_masses_by_direction_mₑ": {"in the ab plane": 0.29, "along c": 1.7}, "electron_density_of_states_mass_mₑ": 0.47, "effective_density_of_conduction_states_at_300_K_per_cm3": 8e+18, "conduction_bottom_at": "Γ", "distance_to_the_next_conduction_band_eV": 1.35, "hole_mass_mₑ": 3.1, "hole_masses_by_direction_mₑ": {"in the ab plane": 2.2, "along c": 15}, "hole_density_of_states_mass_mₑ": 8.6, "effective_density_of_valence_states_at_300_K_per_cm3": 6.3e+20, "valence_top_at": "near k = (0.42, 0.42, 0)", "distance_to_the_next_valence_band_eV": 0.0}, "structure": {"cell": {"a": 5.44, "c": 27.378}, "sites": [["Rb", "4e", 0, 0, 0.1774], ["Tl", "2a", 0, 0, 0], ["Cd", "4e", 0, 0, 0.3986], ["Br", "2b", 0, 0, 0.5], ["Br", "4e", 0, 0, 0.3007], ["Br", "8g", 0, 0.5, 0.0928]], "relaxed_in": "r²SCAN+rVV10", "starting_structure": "a calculated one from the Alexandria database"}, "ground_state": {"method": "r²SCAN+rVV10", "program": "dft", "energy_above_hull_meV_per_atom": 52, "magnetic_order": "none"}, "notes_on_the_results": {"notes": ["HSE06 puts the valence top at zone-boundary point k = (0.5, 0, 0.5), so the holes' masses may differ from these."]}, "run_times": {"this_property": ["r²SCAN+rVV10 single point with band energies, 2 runs (12 atoms, 25 k-points): 11 s (bands at 1 k-point) and 13 s (bands at 21 k-points) on 4 vCPUs (Intel Xeon).", "r²SCAN+rVV10 single point with band energies, 5 runs (12 atoms, 25 k-points): from 14 s to 27 s (both of those: bands at 320 k-points) on 16 vCPUs (Intel Xeon), summing to 96 s.", "BoltzTraP2, band interpolation and Boltzmann transport (12 atoms, 8 bands, 495 irreducible k-points): 7 s on 4 vCPUs (AMD EPYC).", "Together these used 28 vCPU-minutes."]}}